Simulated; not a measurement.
{"formula": "LaY4Ag", "space_group": "P4/mmm", "property": "Bader charges", "method": {"name": "r²SCAN, with Bader's analysis of the density", "program": "our DFT code", "known_error": "In our tests on over 100 crystals, our DFT code's and VASP's mean charges of an element differed by 0.01 e in the median, and by about 0.3 e at most, in perchlorates, where our DFT code's match a calculation with all the electrons."}, "notes": ["A Bader charge is not an oxidation state: in a salt it's usually smaller, and in an alloy it also counts how the atoms share the space.", "Our own script averages the atoms' charges, and gives any maximum of the density on a bond between two like atoms of a non-metal or metalloid to those atoms."], "caution": "Some of these results are doubtful; see the notes after them.", "values": {"mean_charges_e": null}, "structure": {"cell": {"a": 3.69, "c": 13.523}, "sites": [["La", "1a", 0, 0, 0], ["Y", "2g", 0, 0, 0.3674], ["Y", "2h", 0.5, 0.5, 0.1862], ["Ag", "1d", 0.5, 0.5, 0.5]], "relaxed_in": "r²SCAN", "starting_structure": "a calculated one from the Alexandria database"}, "ground_state": {"method": "r²SCAN", "program": "our DFT code", "energy_above_hull_meV_per_atom": 33, "magnetic_order": "antiferromagnetic"}, "notes_on_the_results": {"notes": ["A run for this analysis departs from the ground state's: the energy differs by over 25 meV per atom and a moment differs by 0.32 μB. So one of the two isn't converged, or they are in different states. For that reason its figures, which follow, don't count as the crystal's values.", "Bader charges, in e, as each element's mean: La −0.11 and Ag −1.74.", "The density has maxima away from the nuclei, whose 0.47 electrons per formula unit belong to no atom.", "Some are so faint that a small change of the density could remove them. Y has +0.58 e with them and about +0.47 without, so its charge is not settled.", "The atoms' regions have mean volumes, in Å³, of: La 36.8, Y 27.3 and Ag 33.5. They leave out 3% of the cell, where the density is under 0.001 electrons per bohr³ or belongs to no atom.", "The remaining notes are on the crystal's structure and ground state.", "DFT often gives a metal weak moments that the real one lacks, so this one's may not be real."]}, "run_times": {"this_property": ["Our DFT code, r²SCAN single point with Bader charges, 2 runs (12 atoms, 242 k-points, spin-polarised): 72 to 87 s each on 16 vCPUs (AMD EPYC)."]}}